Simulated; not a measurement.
{"formula": "Ti4AgAl5", "space_group": "P4/mmm", "property": "relaxed structure and formation energy", "method": {"name": "r²SCAN", "program": "dft", "known_error": "On alloys and other crystals with few anions or none in our tests, it missed measured formation enthalpies by 0.05 eV per atom and volumes by 1.5% on average. Its competing phases and elements may have used any of our builds. Put on one zero, their energies agreed within 0.13 meV per atom in nine of ten, but about one magnetic run in fifty ended in another state."}, "notes": ["A learned potential took the relaxation's first steps, and DFT finished it. No distortion of lower symmetry was looked for, except any that an order of spins or orbitals brings, so the crystal may be unstable against one.", "The hull is built from a list of measured and predicted phases of these elements, in the same method. Most of those were relaxed by a learned potential and then loosely by DFT, which in a few left the potential's cell as it was.", "In our tests the cohesive energies of 22 transition metals missed by 0.4 eV per atom on average, and a compound carries its elements' errors in proportion.", "The states at the Fermi level are averaged over about 0.1 eV.", "A label such as Ti1 counts that element's sites, in the structure's order.", "The formation energy is relative to ω-Ti (lower in r²SCAN than its usual form), fcc Ag and fcc Al.", "Our list of phases has no other structure of this formula, so none was compared."], "structure": {"cell": {"a": 2.838, "c": 19.974}, "sites": [["Ti", "2g", 0, 0, 0.1981], ["Ti", "2g", 0, 0, 0.3992], ["Ag", "1a", 0, 0, 0], ["Al", "1d", 0.5, 0.5, 0.5], ["Al", "2h", 0.5, 0.5, 0.1008], ["Al", "2h", 0.5, 0.5, 0.2992]], "relaxed_in": "r²SCAN", "before_relaxation": {"source": "a calculated one from the Alexandria database", "space_group": "P4/mmm", "cell": {"a": 2.86, "c": 19.871}, "sites": [["Ti", "2g", 0, 0, 0.1989], ["Ti", "2g", 0, 0, 0.3997], ["Ag", "1a", 0, 0, 0], ["Al", "1d", 0.5, 0.5, 0.5], ["Al", "2h", 0.5, 0.5, 0.1015], ["Al", "2h", 0.5, 0.5, 0.2998]]}}, "values": {"formation_energy_eV_per_atom": -0.373, "energy_above_hull_meV_per_atom": 34, "cohesive_energy_eV_per_atom": 4.33, "band_gap_eV": 0.0, "states_at_fermi_level_per_eV_per_atom": 0.67, "unenhanced_sommerfeld_coefficient_mJ_per_K2_per_mol_of_atoms": 1.59, "density_g_per_cm3": 4.48, "volume_Å3_per_atom": 16.09, "magnetic_order": "none", "dimensions_of_bonding": 3, "is_polar": false, "nearest_neighbours_Å": {"Ti–Al": 2.79, "Ag–Ag": 2.84, "Al–Al": 2.84}, "neighbours": {"Ti1": "8 Al (4 at 2.79 and 4 at 2.85 Å) and 4 Ti at 2.84 Å [cuboctahedron]", "Ti2": "8 Al (4 at 2.83 and 4 at 2.84 Å) and 4 Ti at 2.84 Å [cuboctahedron]", "Ag": "4 Ag at 2.84 Å and 8 Al at 2.84 Å [cuboctahedron]", "Al1": "4 Al at 2.84 Å and 8 Ti at 2.84 Å [cuboctahedron]", "Al2": "4 Ti at 2.79 Å, 4 Al at 2.84 Å and 4 Ag at 2.84 Å [cuboctahedron]", "Al3": "8 Ti (4 at 2.83 and 4 at 2.85 Å) and 4 Al at 2.84 Å [cuboctahedron]"}, "shortest_distances_of_other_pairs_Å": {"Ti–Ag": 3.96}, "lowest_mixture_of_other_formulas": [{"formula": "TiAl", "space_group": "P4/mmm", "share_of_atoms": 0.6, "formation_energy_eV_per_atom": -0.444, "structure_is_from": "the Materials Project"}, {"formula": "TiAl2", "space_group": "I4_1/amd", "share_of_atoms": 0.3, "formation_energy_eV_per_atom": -0.471, "structure_is_from": "the Materials Project"}, {"formula": "Ag", "share_of_atoms": 0.1}], "energy_above_that_mixture_meV_per_atom": 34}, "notes_on_the_results": {"notes": ["No lower state came from starting with parallel or opposed spins. The first, coarse run had moments, which died in the relaxation."]}, "run_times": {"relaxation_and_ground_state": ["The learned potential PET-MAD, first guess at the structure, which DFT may not use (10 atoms): 22 s on 4 vCPUs (AMD EPYC).", "r²SCAN single point, 9 runs (10 atoms): from 10 s (196 k-points, light settings) to 57 s (196 k-points, spin-polarised, light settings) on 4 vCPUs (Intel Xeon), summing to 3.5 min.", "r²SCAN single point, 4 runs (20 atoms, spin-polarised, light settings): from 15 s (98 k-points) to 29 s (121 k-points) on 16 vCPUs (Intel Xeon), summing to 84 s.", "r²SCAN relaxation, 2 runs (10 atoms, 242 k-points, spin-polarised, 5 steps): 11 to 25 s each on 16 vCPUs.", "r²SCAN single point with band energies (10 atoms, 288 k-points, bands at 155 k-points): 13 s on 16 vCPUs (Intel Xeon).", "Together these used 51 vCPU-minutes."]}}